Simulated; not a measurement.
{"formula": "Ba3SiI2", "space_group": "Fddd", "property": "pair of antisites", "of": {"defect": "Ba and Si on each other's sites", "charge": 0}, "method": {"name": "r²SCAN+rVV10 supercell, relaxed in a fixed cell", "program": "dft", "known_error": "It wasn't checked against measurement; in our tests larger cells changed it by up to 0.52 eV, and may change it by more where the two atoms aren't neighbours or leave their sites."}, "notes": ["Only the neutral defect was calculated, though in a crystal with a gap a charged one may cost less.", "An element's sites are numbered in the order in which the structure lists them.", "The values leave out spin–orbit coupling."], "caution": "The crystal's structure or ground state is in some doubt; see the notes after the results.", "values": {"energy_to_exchange_two_nearby_atoms_eV": null}, "structure": {"origin_choice": 2, "cell": {"a": 10.042, "b": 14.042, "c": 29.523}, "sites": [["Ba", "16e", 0.3347, 0.125, 0.125], ["Ba", "32h", 0.1099, 0.357, 0.2158], ["Si", "16g", 0.125, 0.125, 0.0408], ["I", "16g", 0.125, 0.125, 0.3789], ["I", "16g", 0.125, 0.125, 0.5479]], "relaxed_in": "r²SCAN+rVV10", "starting_structure": "a measured one from the Crystallography Open Database"}, "ground_state": {"method": "r²SCAN+rVV10", "program": "dft", "energy_above_hull_meV_per_atom": 0, "magnetic_order": "none"}, "notes_on_the_results": {"notes": ["Its energy isn't settled. Of the 44 atoms over 5.3 Å away, it moves 1 by more than the 0.5 Å that is allowed. The largest such move is I's 0.72 Å, so the supercell may be too small for it, or the crystal unstable. In a supercell of 72 atoms that repeats every 14.0 Å, the calculation gave 4.93 eV for the exchange of Ba2–Si (6.11 Å). That is after 0.17 eV was taken off, by an estimate, for electrons or holes that crowd the bands. The cell's net moment changed by 2.35 μB. A lone swap's energy in this crystal may be very different, so nothing here counts as a value. A learned potential (PET-OMat) gave DFT its first guess. Ba2–Si (3.27 Å), Ba1–Si (3.26 Å) and Ba2–Si (3.24 Å) don't count, since on relaxing one of the two atoms goes back to its own site.", "The remaining notes are on the crystal's structure and ground state.", "The ground state's band edges weren't searched for again with spin–orbit coupling, so its gap with that may be too wide.", "In r²SCAN+rVV10, a gap as narrow as this crystal's is often half the real one, or less."]}, "run_times": {"this_property": ["The learned potential PET-OMat, relaxations of a supercell with an antisite pair, 2 runs (72 atoms): 39 s (3 defect positions) and 95 s (4 defect positions) on 16 vCPUs (AMD EPYC).", "r²SCAN+rVV10 relaxation in a fixed cell, 13 runs (72 atoms, 4 k-points): from 85 s (8 steps) to 6.9 min (spin-polarised, 11 steps) on 16 vCPUs, summing to 43 min.", "r²SCAN+rVV10 single point, 22 runs: from 18 s (24 atoms, 81 k-points) to 11 min (72 atoms, 3×3×3 k-mesh, spin-polarised) on 16 vCPUs, summing to 72 min.", "r²SCAN+rVV10 single point (24 atoms, 12 k-points): 23 s on 4 vCPUs (AMD EPYC).", "Together these used 31 vCPU-hours.", "Its runs, timed or not, include those on the perfect crystal."]}}